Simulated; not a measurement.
{"formula": "NiZrSnSe3", "space_group": "Cmcm", "property": "orbital make-up of the electronic states", "method": {"name": "r²SCAN+rVV10, with Löwdin's projections of the states", "program": "our DFT code", "known_error": "In our tests on 61 crystals, our DFT code and VASP agreed within 0.05 eV on a centre and 1 point on a share nine times in ten, but another choice of orbitals often changes a share by 10 to 60% of itself, and typically moves a centre by 0.1 eV, or by 0.3 for an early metal's d and 0.7 for a metal's p."}, "notes": ["Our DFT code projects the states on free atoms' orbitals, made orthogonal by Löwdin's method, and our own script averages over energy, so counts and shares are approximate.", "A shell's centre is the mean energy of the middle 80% of its filled states, over all its element's atoms, and its marks are the means around their 10% and 90% points. Its count includes its share of the bonds, so a formally empty shell has one too.", "Energies are from the Fermi level, and states are counted down to −12 eV, or −17 for Zr 4d, Sn 5s, Sn 5p and Se 4p. A shell may have gaps between its marks, so its centre is a mean and needn't be a level. Weight in a distant band can pull a mark far out, and the centre too.", "Densities of states are of both spins, and are converged to about 5%, except beside narrow peaks and in dips. Those at the Fermi level are averaged over about 0.1 eV, so beside a steep edge they take in its tail.", "The rest of the states lies in shells that aren't named, such as most elements' outer s, or in no orbital, as between the atoms. Most metals' empty p shells aren't projected on, so their neighbours' counts and shares take in part of that weight.", "These states are calculated without spin–orbit coupling, which would split Se 4p and Sn 5p."], "caution": "The crystal's structure or ground state is in some doubt; see the notes after the results.", "structure": {"cell": {"a": 3.736, "b": 13.976, "c": 10.132}, "sites": [["Ni", "4c", 0, 0.4416, 0.25], ["Zr", "4a", 0, 0, 0], ["Sn", "4c", 0, 0.7992, 0.25], ["Se", "4c", 0, 0.0584, 0.25], ["Se", "8f", 0, 0.3624, 0.039]], "relaxed_in": "r²SCAN+rVV10", "starting_structure": "a calculated one from the Alexandria database"}, "values": {"filled_shells": {"Ni 3d": {"electrons_per_atom": 8.9, "centre_eV": -1.95, "lower_mark_eV": -3.9, "upper_mark_eV": -0.9}, "Zr 4d": {"electrons_per_atom": 2.9, "centre_eV": null, "lower_mark_eV": null, "upper_mark_eV": -1.2}, "Sn 5s": {"electrons_per_atom": 1.9, "centre_eV": -6.6, "lower_mark_eV": -9.0, "upper_mark_eV": -2.2}, "Sn 5p": {"electrons_per_atom": 1.9, "centre_eV": null, "lower_mark_eV": null, "upper_mark_eV": -1.2}, "Se 4p": {"electrons_per_atom": 4.5, "centre_eV": -3.96, "lower_mark_eV": -6.1, "upper_mark_eV": -1.5}}, "states_at_the_fermi_level_per_eV_per_atom": 0.11, "mean_states_per_eV_per_atom_in_ranges_from_the_fermi_level": {"−1.5 to 0 eV": 0.58, "−0.3 to 0 eV": 0.099, "0 to 0.3 eV": 0.12, "0 to 1.5 eV": 0.5}, "shares_at_the_fermi_level_percent": {"Zr 4d": 44, "Se 4p": 30, "Ni 3d": 20, "Sn 5p": 1, "the rest": 4}, "states_at_the_fermi_level_per_eV_per_atom_of_its_element": {"Ni 3d": 0.13, "Zr 4d": 0.29, "Sn 5s": 0.002, "Sn 5p": 0.007, "Se 4p": 0.067}}, "ground_state": {"method": "r²SCAN+rVV10", "program": "our DFT code", "energy_above_hull_meV_per_atom": 89, "magnetic_order": "none"}, "notes_on_the_results": {"notes": ["Part of Zr 4d lies far down, among the s bands, which pull its lower mark down to −10.0 eV, and can pull its centre too, which comes out at −3.80 eV, so neither is given as a value.", "Part of Sn 5p lies far down, among the s bands, which pull its lower mark down to −11.4 eV, and can pull its centre too, which comes out at −4.16 eV, so neither is given as a value.", "Within 1.5 eV of the Fermi level the density of states, per eV and atom and averaged over about 0.1 eV, is highest (1.24) at the lower end of that range. Within 1.5 eV of the Fermi level it is lowest (0.083) at −0.05 eV.", "The remaining notes are on the crystal's structure and ground state.", "The ground state's bands, in r²SCAN+rVV10, touch or overlap only slightly, and that functional can close a real gap."]}, "run_times": {"this_property": ["Our DFT code, r²SCAN+rVV10 single point with density of states (12 atoms, 400 k-points, 2,268-point k-mesh for the density of states): 1.7 min on 16 vCPUs (Intel Xeon)."]}}